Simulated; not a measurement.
{"formula": "Ca2MgO3", "space_group": "P-3m1", "property": "Seebeck coefficient against doping and temperature", "of": {"carriers": "holes"}, "method": {"name": "Boltzmann equation at a constant relaxation time, on r²SCAN's bands with spin–orbit coupling", "program": "The DFT code and BoltzTraP2 26.3.1", "known_error": "In our only tests with gaps over 1 eV in r²SCAN, on three oxides and TiCoSb, whose gaps reach 2.2 eV, it fell short of all 14 measured coefficients, typically by a third."}, "notes": ["BoltzTraP2 interpolated the bands from 212 k-points that symmetry leaves distinct, and misses further points near the edges by about 1 meV.", "Each mass is that of one parabolic band with as many holes and the same conductivity or Seebeck coefficient.", "The values without an axis are for grains of all orientations side by side.", "While one sign of carrier conducts, the coefficient depends on how the relaxation time changes with energy, and not on its length. The second set of values has scattering in proportion to the density of states, which in doped crystals missed measurements by more, nearly always falling short, and sometimes had the wrong sign.", "Doping only moves the Fermi level in the static crystal's bands, which is crude at 10²¹ per cm³. Phonon drag and polarons are left out, and whether the crystal can be so doped or so heated isn't calculated.", "The remaining notes are on the crystal's structure and ground state.", "The gap in r²SCAN is typically 20 to 30% too narrow, by our tests."], "values": {"net_doping_per_cm3": [1e+18, 1e+19, 1e+20, 1e+21], "seebeck_coefficient_microvolt_per_K": {"300 K": [555, 360, 191, 98], "600 K": [710, 513, 323, 165], "900 K": [793, 595, 400, 220]}, "seebeck_coefficient_with_scattering_by_density_of_states_microvolt_per_K": {"300 K": [460, 265, 96, 31], "600 K": [586, 389, 200, 68], "900 K": [670, 472, 278, 112]}, "seebeck_coefficient_by_axis_microvolt_per_K": {"a": {"300 K": [577, 382, 209, 103], "600 K": [730, 532, 340, 176], "900 K": [807, 609, 413, 230]}, "c": {"300 K": [531, 336, 168, 88], "600 K": [680, 482, 293, 141], "900 K": [766, 568, 373, 198]}}, "conductivity_over_relaxation_time_1e18_per_ohm_m_s": {"300 K": [0.018, 0.18, 1.6, 13], "600 K": [0.014, 0.14, 1.3, 12], "900 K": [0.011, 0.11, 1.1, 10]}, "conductivity_over_relaxation_time_by_axis_1e18_per_ohm_m_s": {"a": {"300 K": [0.014, 0.14, 1.4, 13], "600 K": [0.013, 0.13, 1.3, 12], "900 K": [0.011, 0.11, 1.1, 10]}, "c": {"300 K": [0.027, 0.26, 2.1, 13], "600 K": [0.016, 0.16, 1.5, 11], "900 K": [0.011, 0.11, 1.1, 9.2]}}, "fermi_level_below_the_valence_band_top_eV": {"300 K": [-0.1, -0.04, 0.03, 0.15], "600 K": [-0.28, -0.16, -0.03, 0.12], "900 K": [-0.49, -0.31, -0.13, 0.07]}, "conductivity_mass_in_electron_masses": {"300 K": [1.5, 1.6, 1.7, 2.2], "600 K": [2.0, 2.0, 2.1, 2.4], "900 K": [2.5, 2.5, 2.6, 2.8]}, "seebeck_mass_in_electron_masses": {"300 K": [1.6, 1.6, 1.9, 3.5], "600 K": [2.7, 2.7, 2.8, 3.5], "900 K": [3.4, 3.4, 3.5, 3.8]}, "highest_power_factor_over_relaxation_time_1e10_W_per_m_K2_s": {"300 K": 12, "600 K": 32, "900 K": 49}, "doping_at_that_power_factor_per_cm3": {"300 K": 1e+21, "600 K": 1e+21, "900 K": 1e+21}, "seebeck_coefficient_at_that_power_factor_microvolt_per_K": {"300 K": 98, "600 K": 165, "900 K": 220}, "with_a_coefficient_of_at_least_100_microvolt_per_K": {"highest_power_factor_over_relaxation_time_1e10_W_per_m_K2_s": {"300 K": 12}, "doping_at_that_power_factor_per_cm3": {"300 K": 9e+20}, "seebeck_coefficient_at_that_power_factor_microvolt_per_K": {"300 K": 101}}, "gap_of_these_bands_eV": 4.59}, "structure": {"cell": {"a": 3.257, "c": 7.999}, "sites": [["Ca", "2d", "1/3", "2/3", 0.323], ["Mg", "1a", 0, 0, 0], ["O", "1b", 0, 0, 0.5], ["O", "2d", "1/3", "2/3", 0.8536]], "relaxed_in": "r²SCAN", "starting_structure": "a calculated one from the Open Quantum Materials Database"}, "ground_state": {"method": "r²SCAN", "program": "dft", "energy_above_hull_meV_per_atom": 80, "magnetic_order": "none"}, "notes_on_the_results": {"notes": ["The bands have a gap of 4.59 eV, against a gap of 4.60 eV without spin–orbit coupling.", "Within 0.3 eV of their top, the valence bands have maxima at Γ (one valley), at Γ (one valley, 0.10 eV lower) and at Γ (one valley, 0.12 eV lower).", "The highest power factor is sought among the dopings of 10¹⁷ to 10²¹ per cm³ that give the coefficient the carriers' own sign, and leave the Fermi level within 0.5 eV of the gap. At 300, 600 and 900 K it is still rising at one of those limits. At 300 K its coefficient is under 100 μV/K in size, so the carriers' own conduction of heat would leave a poor thermoelectric."]}, "run_times": {"this_property": ["r²SCAN+SOC single point with band energies, 2 runs (6 atoms, 144 k-points): 9 s (bands at 69 k-points) and 9 s (bands at 120 k-points) on 16 vCPUs (AMD EPYC).", "r²SCAN+SOC single point with band energies (6 atoms, 144 k-points, bands at 63 k-points): 8 s on 4 vCPUs (AMD EPYC).", "BoltzTraP2, band interpolation and Boltzmann transport (6 atoms, 8 bands, 212 irreducible k-points): 8 s on 4 vCPUs (Intel Xeon).", "BoltzTraP2, band interpolation and search for valleys (6 atoms, 8 bands, 212 irreducible k-points): 4 s on 4 vCPUs (Intel Xeon).", "Together these used 6.1 vCPU-minutes."]}}